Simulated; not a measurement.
{"formula": "BaSn2S5", "space_group": "Pccn", "property": "vacancy", "of": {"defect": "Ba vacancy", "charge": 0}, "method": {"name": "r²SCAN+rVV10 supercell, relaxed in a fixed cell", "program": "dft", "known_error": "In 25 pure metals the vacancy's energy was 0.3 eV from the measured one on average and up to 1.1 eV off, and five vacancies other than O's in compounds with a gap were 0.2 to 1.1 eV too low; no alloy or metallic compound was checked, and of magnetic compounds only two oxides, whose O vacancies were 0.3 and 0.9 eV too high."}, "notes": ["Only the neutral defect was calculated, though in a crystal with a gap a charged one may cost less.", "The values leave out spin–orbit coupling.", "The remaining notes are on the crystal's structure and ground state.", "The gap in r²SCAN+rVV10 is typically 20 to 30% too narrow, by our tests."], "values": {"formation_energy_with_its_atom_put_in_its_element_eV": null, "element_as": null, "change_of_net_moment_muB": null}, "structure": {"cell": {"a": 6.673, "b": 10.693, "c": 11.352}, "sites": [["Ba", "4c", 0.25, 0.25, 0.1979], ["Sn", "8e", 0.2463, 0.5597, 0.4716], ["S", "4d", 0.25, 0.75, 0.3438], ["S", "8e", 0.0499, 0.5287, 0.6505], ["S", "8e", 0.0708, 0.1357, 0.4364]], "relaxed_in": "r²SCAN+rVV10", "starting_structure": "a measured one from the Crystallography Open Database"}, "ground_state": {"method": "r²SCAN+rVV10", "program": "dft", "energy_above_hull_meV_per_atom": 6, "magnetic_order": "none"}, "notes_on_the_results": {"notes": ["Its energy isn't settled. One Ba lies 7.7 Å away, about as far as the supercell reaches, yet its bond to one S, which is 6.1 Å from the defect, goes from 3.54 to 3.95 Å. So the distortion may be that of the defect and its copies together, and a lone one's may differ. In a supercell of 64 atoms that repeats every 12.6 Å, the calculation gave 7.55 eV for the vacancy, against bcc Ba (space group Im-3m). A lone vacancy's energy in this crystal may be very different, so nothing here counts as a value. A learned potential (PET-OMat) gave DFT its first guess. Four further starting structures for DFT had a new bond between two of the vacancy's anions. Those gave no clearly lower form."]}, "run_times": {"this_property": ["The learned potential PET-OMat, relaxations of a supercell with a vacancy (63 atoms, 1 defect position): 45 s on 16 vCPUs (AMD EPYC).", "r²SCAN+rVV10 relaxation in a fixed cell, 8 runs (4 k-points): from 26 s (63 atoms, 6 steps) to 67 s (63 atoms, spin-polarised, 6 steps) on 16 vCPUs (AMD EPYC), summing to 4.9 min.", "r²SCAN+rVV10 single point, 17 runs: from 16 s (32 atoms, 32 k-points) to 45 s (63 atoms, 16 k-points) on 16 vCPUs (AMD EPYC), summing to 8.3 min.", "r²SCAN+rVV10 single point (32 atoms, 8 k-points): 18 s on 4 vCPUs (AMD EPYC).", "Together these used 3.7 vCPU-hours.", "Its runs, timed or not, include those on the perfect crystal, but not any shared ones behind its element's energy."]}}